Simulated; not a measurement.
{"formula": "GdPd5As", "space_group": "P4/mmm", "property": "relaxed structure and formation energy", "method": {"name": "r²SCAN", "program": "dft", "known_error": "On alloys and other crystals with few anions or none in our tests, it missed measured formation enthalpies by 0.05 eV per atom and volumes by 1.5% on average. Its competing phases and elements may have used any of our builds. Put on one zero, their energies agreed within 0.13 meV per atom in nine of ten, but about one magnetic run in fifty ended in another state."}, "notes": ["A learned potential took the relaxation's first steps, and DFT finished it. No distortion of lower symmetry was looked for, except any that an order of spins or orbitals brings, so the crystal may be unstable against one.", "The hull is built from a list of measured and predicted phases of these elements, in the same method. Most of those were relaxed by a learned potential and then loosely by DFT, which in a few left the potential's cell as it was.", "In our tests the cohesive energies of 22 transition metals missed by 0.4 eV per atom on average, and a compound carries its elements' errors in proportion.", "The states at the Fermi level are averaged over about 0.1 eV.", "A label such as Pd1 counts that element's sites, in the structure's order.", "Our list of phases has no other structure of this formula, so none was compared.", "r²SCAN can choose the wrong magnetic order in a metal."], "caution": "Some of these results are doubtful; see the notes after them.", "values": {"formation_energy_eV_per_atom": -0.691, "energy_above_hull_meV_per_atom": 0, "cohesive_energy_eV_per_atom": 4.6, "band_gap_eV": 0.0, "states_at_fermi_level_per_eV_per_atom": 0.36, "unenhanced_sommerfeld_coefficient_mJ_per_K2_per_mol_of_atoms": 0.84, "density_g_per_cm3": 10.61, "volume_Å3_per_atom": 17.08, "magnetic_order": "antiferromagnetic", "kind_of_order_is_decided_in_this_method": false, "net_moment_μB_per_formula_unit": 0.0, "dimensions_of_bonding": 3, "is_polar": false, "nearest_neighbours_Å": {"Pd–As": 2.52, "Gd–Pd": 2.9}, "neighbours": {"Gd": "12 Pd (4 at 2.90 and 8 at 2.93 Å) [cuboctahedron]", "Pd1": "4 Gd at 2.90 Å and 8 Pd at 2.93 Å [cuboctahedron]", "Pd2": "2 As at 2.52 Å (109° apart), 7 Pd (4 at 2.90, 2 at 2.93 and 1 at 2.94 Å) and 2 Gd at 2.93 Å", "As": "8 Pd at 2.52 Å [AsPd₈ cube]"}, "lowest_mixture_of_other_formulas": [{"formula": "Gd2Pd8As", "space_group": "P4/mmm", "share_of_atoms": 0.552, "formation_energy_eV_per_atom": -0.763, "structure_is_by_analogy": true}, {"formula": "Gd3Pd20As6", "space_group": "Fm-3m", "share_of_atoms": 0.336, "formation_energy_eV_per_atom": -0.62, "structure_is_by_analogy": true}, {"formula": "Gd2Pd21As6", "space_group": "Fm-3m", "share_of_atoms": 0.112, "formation_energy_eV_per_atom": -0.531, "structure_is_by_analogy": true}], "energy_above_that_mixture_meV_per_atom": -2}, "structure": {"cell": {"a": 4.095, "c": 7.129}, "sites": [["Gd", "1a", 0, 0, 0], ["Pd", "1c", 0.5, 0.5, 0], ["Pd", "4i", 0, 0.5, 0.2935], ["As", "1d", 0.5, 0.5, 0.5]], "relaxed_in": "r²SCAN", "before_relaxation": {"source": "a guess, made by putting other elements into another crystal's structure, and relaxing or resizing it with learned potentials", "space_group": "P4/mmm", "cell": {"a": 4.089, "c": 7.191}, "sites": [["Gd", "1a", 0, 0, 0], ["Pd", "1c", 0.5, 0.5, 0], ["Pd", "4i", 0, 0.5, 0.2942], ["As", "1d", 0.5, 0.5, 0.5]]}}, "notes_on_the_results": {"notes": ["The formation energy is relative to ferromagnetic hcp Gd, fcc Pd (ferromagnetic in r²SCAN, unlike the real metal; the moments lower that metal by about 10 meV per Pd atom) and black As (not its usual form).", "The relaxed crystal is itself among the listed phases, one built by analogy with a form of TbPd₅As.", "The magnetic order is undecided, since the lowest states are too close to rank with confidence."]}, "run_times": {"relaxation_and_ground_state": ["The learned potential PET-OMat, first guess at the structure, which DFT may not use (7 atoms): 9 s on 4 vCPUs (AMD EPYC).", "r²SCAN single point, 10 runs (spin-polarised): from 14 s (7 atoms, 72 k-points) to 38 s (7 atoms, 800 k-points) on 4 vCPUs (Intel Xeon), summing to 3.9 min.", "r²SCAN single point, 3 runs (14 atoms, spin-polarised): from 10 s (192 k-points, light settings) to 38 s (400 k-points) on 16 vCPUs, summing to 71 s.", "r²SCAN relaxation (7 atoms, 300 k-points, spin-polarised, 6 steps): 12 s on 16 vCPUs (Intel Xeon).", "r²SCAN single point with band energies (14 atoms, 400 k-points, bands at 99 k-points, spin-polarised): 65 s on 16 vCPUs (Intel Xeon).", "Together these used 56 vCPU-minutes."]}}